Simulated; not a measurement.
{"formula": "MgNi2Sn2", "space_group": "Pmmn", "property": "surface energy and work function", "of": {"face": "(0 1 0)", "termination": "MgNi2Sn2, with MgNi2Sn2 at 2.20 Å beneath it as cut"}, "method": {"name": "r²SCAN on a slab", "program": "dft", "known_error": "In our r²SCAN tests, work functions were 0.2 eV too low on average and up to 0.7 (37 faces of 16 crystals), and five elements' mean surface energies within 21% of measurement; compounds' are untested."}, "notes": ["The slab has no spin, so any moment that Ni would take up at the face is left out.", "The surface stress is rough: in our test on one face of a metal, it went from 0.8 to 1.9 N/m with the mesh and the thickness.", "The cut breaks 10.2 Mg–Ni (2.65 to 2.66 Å), 10.2 Mg–Sn (3.07 Å), 10.2 Ni–Sn (2.63 to 2.71 Å), 5.1 Ni–Ni (3.07 Å) and 5.1 Sn–Sn (3.07 Å) bonds per nm², for the two new faces together.", "The slab is bare and stoichiometric. A learned potential (PET-OMat) chose its cut and starting positions, from which r²SCAN relaxed it. A reconstruction may have been missed, and no other thickness was tried.", "The values leave out spin–orbit coupling."], "structure": {"origin_choice": 2, "cell": {"a": 4.276, "b": 4.4, "c": 9.139}, "sites": [["Mg", "2a", 0.25, 0.25, 0.1705], ["Ni", "2b", 0.25, 0.75, 0.0093], ["Ni", "2b", 0.25, 0.75, 0.3348], ["Sn", "2a", 0.25, 0.25, 0.4929], ["Sn", "2a", 0.25, 0.25, 0.836]], "relaxed_in": "r²SCAN", "starting_structure": "a calculated one from the Alexandria database", "slab": {"atoms": 30, "thickness_A": 13.2, "surface_cell": {"a": 4.28, "b": 9.14, "gamma": 90.0}}}, "values": {"surface_energy_J_per_m2": 0.97, "work_function_eV": 4.27, "tensile_surface_stress_averaged_over_directions_N_per_m": 1.7, "outer_atoms_move_out_from_slab_middle_A": {"Mg": 0.04, "Ni": {"least": -0.33, "greatest": -0.06}, "Sn": {"least": 0.03, "greatest": 0.17}}}, "ground_state": {"method": "r²SCAN", "program": "dft", "energy_above_hull_meV_per_atom": 6, "magnetic_order": "none"}, "run_times": {"this_property": ["The learned potential PET-OMat, first guess at the structure, which DFT may not use (10 atoms): 9 s on 4 vCPUs (AMD EPYC).", "The learned potential PET-OMat, screening and relaxations of candidate slabs, 3 runs (at most 112 atoms): from 34 s (1 face) to 2.8 min (14 faces) on 16 vCPUs, summing to 4.2 min.", "r²SCAN relaxation in a fixed cell, 4 runs (cell with vacuum): from 24 s (20 atoms, 81 k-points, 4 steps) to 34 s (30 atoms, 36 k-points, 5 steps) on 16 vCPUs (AMD EPYC), summing to 2.0 min.", "r²SCAN single point, 3 runs: from 47 s (10 atoms, 1,170 k-points) to 2.9 min (30 atoms, 78 k-points, cell with vacuum) on 4 vCPUs (Intel Xeon), summing to 5.1 min.", "r²SCAN single point, 5 runs: from 16 s (10 atoms, 1,352 k-points) to 66 s (40 atoms, 81 k-points, cell with vacuum) on 16 vCPUs, summing to 3.2 min.", "Together these used 2.9 vCPU-hours.", "These runs were for 4 cuts of its faces together."]}}